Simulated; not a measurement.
{"material": "amorphous SiO₂/largely crystalline HfO₂ with an oxide layer of 75% Nb and 25% Ga", "family": "dipole layers between amorphous silica and largely crystalline hafnia", "design": {"dopant": "Ga", "codopant": "Nb", "share": 75}, "added_cations_1e14_per_cm2": {"Ga": 1.81, "Nb": 5.44}, "method": "Learned potentials made this structure. NEP89 quenched the two films, and PET-MAD relaxed them, and then, with every mass set to 25 u, melted the middle of the stack at 5000 K, held it at 3200 K for 4.5 ps, cooled it to 1400 K in 9 ps and then to 100 K, and relaxed it. r²SCAN at 500 eV (PAW, Γ point, dipole correction) then relaxed it for up to 12 steps, towards 0.12 eV/Å. Atoms tagged 0 stayed where the potentials put them, and those tagged 2 moved as one body. The undoped stacks' and crystalline oxides' values were calculated beforehand in the DFT code, with the same PAW files. A threshold shift is the vacuum step of a blank, which is the same stack with a layer of HfO₂, less this stack's.", "check_against_measurements": "This method missed its check: for six elements, differences between mean shifts were 0.32 V off, where 0.25 was allowed and predicting no change gives 0.44. That supports a large change's direction, and not its size. The other quantities are unchecked. No measured shift was compared for Ga. No measured shift was compared for Nb.", "limits": "There is no silicon channel, gate metal or fixed charge, and the layer was put at the interface by hand. The potentials have no explicit long-range electrostatics. PET-MAD's energies favour large dipoles more than r²SCAN's do, so it probably exaggerates differences between layers. The slab's free faces can set its gap. The melt's height is fixed by an assumed volume for each oxide, which the added thickness mostly repeats.", "note": "This is one small glass. Its step scatters from glass to glass by 0.6 to 1.2 V, depending on the layer, so only the mean of many is a prediction. A state's shares are as the DFT code divides it among the atoms, and another division would give other shares.", "zero_of_the_shifts": "The blank only adds HfO₂ to HfO₂, which should shift nothing, yet its vacuum step lies 0.26 ± 0.05 V from that of the stack with no layer, for an unknown cause. So the zero of these shifts is unsure by about that much, and those from the blank were mostly more negative than the measured ones. This layer's mean shift is negative from the blank and positive from the stack with no layer, so the calculation doesn't show which way it moves a threshold.", "threshold_shift_of_all_cells_V": {"mean": -0.053, "standard_error": 0.064, "cells": 125, "mean_from_the_stack_with_no_layer": 0.201}, "r2SCAN": {"vacuum_step_hafnia_less_silica_eV": -1.614, "slab_gap_eV": 3.215, "highest_filled_state_shares": {"O": 0.95, "Si": 0.0, "Hf": 0.03, "Nb": 0.02, "Ga": 0.0}, "lowest_empty_state_shares": {"O": 0.29, "Si": 0.0, "Hf": 0.03, "Nb": 0.68, "Ga": 0.0}, "threshold_shift_V": -0.177, "largest_force_left_eV_per_angstrom": 0.098, "dopants": {"Ga": {"effective_coordination_number": 4.94, "oxygen_bond_angstrom": 1.932, "share_of_its_oxygens_on_Si": 0.3, "share_of_its_oxygens_on_Hf": 0.2}, "Nb": {"effective_coordination_number": 4.56, "oxygen_bond_angstrom": 1.923, "share_of_its_oxygens_on_Si": 0.0, "share_of_its_oxygens_on_Hf": 0.58}}, "Si_O_Si_bridges": 48, "oxygens_on_one_Si": 1, "O_O_bonds": 0}, "structure_from_the_learned_potentials": {"cell_angstrom": [10.5, 10.5, 30.0], "elements": "O O Si O Si O Si O O O O Si O Si O O Si O O O O O O Si O O O O Si O O O Si Si Si O O Si O O Si O Si O O Si Si O O Si O Si Si O Si Si O O O O O O O O O O O Si O O Si Si Hf O O Hf O Hf Hf O O O O O O Hf O Hf O O O O O Hf Hf O Hf Hf O O Hf Hf O O Hf Hf Hf O O Hf O Hf O O O O O O Hf Hf O O O Hf O Hf O O O O O O O O O O O O Hf O O O Hf Hf O O O Nb Nb Nb O Nb O O Ga O O O O Ga O O O Nb O O O O O Nb", "tags": "11100011000100101010111111001111011110100100110001010000101110011011010122222211221222221121222212211121121121211122221212121121112111112112112111111111111111111111111111", "positions_angstrom": [[7.087, 2.674, 10.685], [3.451, 5.589, 10.173], [0.568, 6.214, 11.15], [10.055, 2.446, 9.264], [4.059, 4.326, 6.314], [10.076, 6.903, 8.105], [3.37, 6.17, 11.677], [5.191, 0.312, 17.141], [9.13, 8.247, 6.227], [6.52, 6.773, 8.068], [8.006, 0.011, 6.159], [4.381, 8.833, 10.889], [5.602, 4.932, 6.248], [1.937, 6.441, 6.006], [1.146, 7.304, 10.059], [5.473, 0.71, 6.896], [6.305, 5.42, 12.561], [7.048, 4.171, 8.3], [7.264, 6.782, 12.554], [9.766, 10.467, 8.012], [8.982, 0.362, 10.453], [5.602, 8.058, 10.213], [3.604, 9.538, 9.643], [3.055, 0.563, 9.623], [4.875, 3.499, 9.634], [9.813, 6.892, 11.896], [3.003, 5.303, 5.468], [2.064, 6.485, 7.631], [9.004, 0.149, 12.048], [7.093, 3.919, 13.005], [2.1, 3.384, 9.62], [4.614, 5.61, 12.56], [3.913, 1.186, 6.74], [8.367, 7.628, 11.714], [6.422, 3.914, 9.833], [4.791, 9.922, 12.035], [1.824, 5.875, 12.15], [9.46, 9.825, 6.522], [6.48, 5.159, 10.864], [7.665, 1.368, 8.353], [1.809, 9.397, 6.263], [8.082, 7.758, 10.101], [6.841, 5.403, 7.245], [6.835, 9.361, 8.272], [1.081, 2.777, 16.624], [0.586, 3.308, 10.213], [6.793, 7.977, 9.127], [0.389, 10.054, 5.738], [3.007, 0.001, 6.03], [4.262, 0.961, 12.122], [3.948, 2.685, 6.021], [3.469, 4.214, 9.343], [1.074, 7.456, 8.466], [0.328, 6.162, 5.701], [9.141, 1.09, 9.028], [9.542, 6.713, 6.579], [9.538, 9.184, 18.279], [3.537, 4.511, 7.794], [2.724, 1.036, 12.754], [4.039, 1.399, 10.59], [0.066, 4.829, 10.435], [3.166, 1.264, 8.186], [1.465, 8.93, 7.826], [0.733, 2.595, 11.673], [3.47, 7.777, 11.67], [2.218, 7.992, 5.501], [0.069, 0.264, 12.564], [6.933, 2.429, 12.297], [8.254, 5.712, 6.465], [1.606, 0.536, 10.374], [6.946, 0.243, 7.402], [1.308, 1.089, 11.899], [9.899, 8.839, 24.095], [2.895, 2.342, 22.526], [8.144, 4.746, 24.522], [8.148, 0.932, 23.007], [9.893, 2.344, 22.523], [4.646, 0.932, 23.01], [4.641, 5.14, 19.087], [8.227, 1.168, 20.828], [2.896, 7.59, 22.51], [1.147, 9.984, 24.527], [8.284, 8.953, 20.518], [8.15, 9.988, 24.528], [9.897, 5.063, 22.707], [6.398, 8.841, 24.099], [6.396, 10.317, 22.718], [1.149, 6.178, 22.99], [6.108, 5.554, 14.44], [6.31, 3.61, 18.572], [4.644, 9.988, 24.532], [1.041, 9.061, 20.568], [9.902, 7.59, 22.507], [2.898, 3.595, 24.108], [6.396, 3.599, 24.103], [8.145, 2.302, 24.479], [2.79, 2.569, 20.393], [9.895, 3.596, 24.105], [9.898, 10.317, 22.711], [3.089, 6.406, 19.038], [4.543, 10.429, 19.112], [8.05, 5.01, 19.023], [4.648, 2.3, 24.483], [4.611, 3.714, 20.57], [6.478, 7.788, 20.424], [1.147, 0.931, 23.005], [9.895, 2.512, 20.362], [1.184, 6.48, 20.884], [1.147, 7.542, 24.466], [9.958, 7.703, 20.291], [1.147, 4.74, 24.523], [1.253, 5.4, 19.065], [0.974, 3.777, 20.387], [6.392, 6.387, 18.854], [6.397, 5.064, 22.702], [8.15, 7.548, 24.461], [6.392, 2.343, 22.523], [2.899, 5.06, 22.709], [2.932, 7.851, 20.403], [8.148, 6.181, 22.988], [1.483, 5.512, 16.985], [4.648, 4.744, 24.524], [8.08, 6.406, 20.814], [2.897, 8.839, 24.098], [3.025, 9.141, 18.821], [8.151, 0.003, 19.13], [1.143, 2.297, 24.48], [4.75, 6.452, 20.854], [4.111, 2.557, 16.92], [4.417, 5.171, 17.066], [6.399, 7.593, 22.509], [1.0, 7.5, 18.553], [2.833, 1.134, 18.943], [9.744, 6.019, 19.048], [5.512, 7.559, 16.123], [3.077, 7.254, 15.592], [4.65, 7.547, 24.461], [4.799, 8.979, 20.546], [6.312, 2.582, 20.49], [2.897, 10.315, 22.714], [8.081, 3.693, 20.564], [4.53, 1.206, 20.857], [4.647, 6.179, 22.988], [1.265, 10.306, 19.02], [1.135, 1.257, 20.856], [8.984, 3.584, 15.573], [6.421, 2.861, 15.631], [9.891, 9.422, 16.37], [9.715, 2.428, 16.756], [1.636, 7.452, 16.684], [9.894, 0.656, 15.753], [6.035, 1.955, 17.164], [8.056, 1.315, 12.715], [5.441, 1.877, 12.739], [4.482, 5.978, 15.35], [0.184, 7.844, 15.55], [6.677, 8.92, 18.544], [2.821, 3.948, 18.75], [8.134, 8.637, 16.076], [7.305, 4.451, 15.327], [7.696, 5.697, 16.84], [7.965, 1.349, 17.344], [1.248, 9.569, 17.028], [2.827, 3.806, 16.575], [9.437, 3.512, 18.388], [6.333, 1.059, 19.18], [10.061, 1.072, 18.85], [8.475, 9.142, 12.354], [3.239, 4.505, 14.957], [6.965, 7.53, 17.067]]}, "structure_after_r2SCAN": {"cell_angstrom": [10.5, 10.5, 30.0], "elements": "O O Si O Si O Si O O O O Si O Si O O Si O O O O O O Si O O O O Si O O O Si Si Si O O Si O O Si O Si O O Si Si O O Si O Si Si O Si Si O O O O O O O O O O O Si O O Si Si Hf O O Hf O Hf Hf O O O O O O Hf O Hf O O O O O Hf Hf O Hf Hf O O Hf Hf O O Hf Hf Hf O O Hf O Hf O O O O O O Hf Hf O O O Hf O Hf O O O O O O O O O O O O Hf O O O Hf Hf O O O Nb Nb Nb O Nb O O Ga O O O O Ga O O O Nb O O O O O Nb", "tags": "11100011000100101010111111001111011110100100110001010000101110011011010122222211221222221121222212211121121121211122221212121121112111112112112111111111111111111111111111", "positions_angstrom": [[7.105, 2.618, 10.613], [3.489, 5.566, 10.178], [0.571, 6.196, 11.132], [10.055, 2.446, 9.264], [4.059, 4.326, 6.314], [10.076, 6.903, 8.105], [3.354, 6.18, 11.659], [5.25, -0.154, 16.599], [9.13, 8.247, 6.227], [6.52, 6.773, 8.068], [8.006, 0.011, 6.159], [4.389, 8.828, 10.877], [5.602, 4.932, 6.248], [1.937, 6.441, 6.006], [1.152, 7.294, 10.058], [5.473, 0.71, 6.896], [6.343, 5.388, 12.504], [7.048, 4.171, 8.3], [7.274, 6.755, 12.499], [9.766, 10.467, 8.012], [8.993, 0.322, 10.429], [5.614, 8.042, 10.225], [3.624, 9.526, 9.622], [3.065, 0.545, 9.607], [4.866, 3.446, 9.6], [9.817, 6.856, 11.884], [3.003, 5.303, 5.468], [2.064, 6.485, 7.631], [9.049, 0.095, 12.015], [7.291, 3.844, 12.872], [2.102, 3.377, 9.62], [4.601, 5.644, 12.585], [3.913, 1.186, 6.74], [8.388, 7.603, 11.683], [6.408, 3.857, 9.795], [4.802, 9.918, 12.019], [1.823, 5.856, 12.134], [9.46, 9.825, 6.522], [6.427, 5.094, 10.846], [7.665, 1.368, 8.353], [1.809, 9.397, 6.263], [8.097, 7.753, 10.08], [6.841, 5.403, 7.245], [6.835, 9.361, 8.272], [1.133, 2.229, 16.159], [0.59, 3.299, 10.21], [6.793, 7.977, 9.127], [0.389, 10.054, 5.738], [3.007, 0.001, 6.03], [4.278, 0.958, 12.098], [3.948, 2.685, 6.021], [3.471, 4.195, 9.338], [1.074, 7.456, 8.466], [0.328, 6.162, 5.701], [9.141, 1.09, 9.028], [9.542, 6.713, 6.579], [9.526, 8.718, 17.722], [3.537, 4.511, 7.794], [2.744, 1.043, 12.735], [4.048, 1.38, 10.569], [0.068, 4.819, 10.415], [3.166, 1.264, 8.186], [1.465, 8.93, 7.826], [0.734, 2.584, 11.67], [3.453, 7.782, 11.642], [2.218, 7.992, 5.501], [0.108, 0.219, 12.514], [6.989, 2.352, 12.217], [8.254, 5.712, 6.465], [1.619, 0.534, 10.354], [6.946, 0.243, 7.402], [1.33, 1.084, 11.878], [9.909, 8.383, 23.561], [2.906, 1.886, 21.992], [8.155, 4.29, 23.988], [8.158, 0.475, 22.472], [9.904, 1.888, 21.989], [4.656, 0.475, 22.476], [4.638, 4.671, 18.564], [8.249, 0.701, 20.289], [2.906, 7.133, 21.976], [1.157, 9.527, 23.993], [8.299, 8.488, 20.0], [8.161, 9.532, 23.994], [9.908, 4.606, 22.173], [6.408, 8.384, 23.565], [6.406, 9.86, 22.183], [1.159, 5.721, 22.456], [6.177, 5.32, 14.256], [6.327, 3.153, 18.062], [4.654, 9.531, 23.998], [1.046, 8.598, 19.989], [9.912, 7.134, 21.973], [2.908, 3.139, 23.574], [6.407, 3.142, 23.569], [8.155, 1.846, 23.945], [2.8, 2.077, 19.857], [9.906, 3.14, 23.571], [9.909, 9.86, 22.177], [3.068, 5.907, 18.557], [4.547, 9.956, 18.555], [8.067, 4.568, 18.529], [4.659, 1.844, 23.949], [4.618, 3.241, 20.041], [6.478, 7.327, 19.902], [1.158, 0.474, 22.471], [9.921, 2.046, 19.837], [1.187, 6.03, 20.354], [1.157, 7.085, 23.931], [9.968, 7.244, 19.772], [1.158, 4.284, 23.989], [1.246, 4.911, 18.538], [1.0, 3.307, 19.888], [6.375, 5.931, 18.342], [6.407, 4.607, 22.168], [8.16, 7.091, 23.927], [6.403, 1.886, 21.989], [2.909, 4.604, 22.175], [2.927, 7.384, 19.865], [8.158, 5.724, 22.454], [1.475, 4.99, 16.466], [4.659, 4.288, 23.99], [8.069, 5.937, 20.287], [2.907, 8.382, 23.564], [3.029, 8.658, 18.264], [8.154, -0.462, 18.602], [1.153, 1.841, 23.946], [4.762, 5.988, 20.328], [4.172, 2.088, 16.441], [4.358, 4.731, 16.558], [6.409, 7.137, 21.975], [1.002, 7.016, 17.982], [2.834, 0.647, 18.39], [9.764, 5.558, 18.566], [5.329, 7.203, 15.82], [2.965, 6.778, 14.999], [4.661, 7.09, 23.927], [4.797, 8.514, 19.995], [6.326, 2.12, 19.96], [2.907, 9.858, 22.18], [8.085, 3.223, 20.051], [4.529, 0.731, 20.315], [4.658, 5.723, 22.454], [1.282, 9.806, 18.414], [1.149, 0.785, 20.325], [9.082, 3.137, 15.161], [6.501, 2.486, 15.18], [9.815, 8.931, 15.805], [9.767, 1.931, 16.304], [1.531, 6.934, 16.104], [9.872, 0.188, 15.262], [6.074, 1.506, 16.657], [8.075, 1.235, 12.672], [5.472, 1.893, 12.656], [4.386, 5.552, 14.844], [0.041, 7.305, 15.015], [6.692, 8.46, 18.041], [2.826, 3.454, 18.224], [8.027, 8.232, 15.567], [7.429, 4.065, 14.922], [7.756, 5.267, 16.415], [7.998, 0.906, 16.87], [1.201, 9.037, 16.431], [2.841, 3.289, 16.075], [9.499, 3.068, 17.921], [6.335, 0.587, 18.662], [10.095, 0.61, 18.304], [8.524, 9.097, 12.353], [3.252, 3.978, 14.455], [6.882, 7.087, 16.559]]}, "run_times": ["melt and quench of 2 cells with the learned potential PET-MAD, 64 runs (170 atoms): 2,083 to 6,668 s each on 4 vCPUs (AMD EPYC, Intel Xeon).", "r²SCAN relaxation, 128 runs (170 atoms): 102 to 1,479 s each on 16 vCPUs (AMD EPYC, Intel Xeon).", "HSE06 single point, 4 runs (170 atoms): 487 to 857 s each on 16 vCPUs (AMD EPYC, Intel Xeon)."]}